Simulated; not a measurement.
{"subject": "A step of wet etching: the Ge–H bond of GeH(GeH₃)F–H, attacked in water by peracetic acid, as an oxidant, with 3 further water molecules", "context": "The cluster is a free molecule that stands for one site of germanium, with no lattice to hold it. The etchant is met in mixtures of HF, H₂O₂ and acetic acid. Clusters and etchants are crossed systematically, so this needn't be a workable etch, and one step's rate isn't a film's etch rate.", "cluster_smiles": "[F][GeH:1]([GeH3])[H:2]", "etchant_smiles": "[OH:3][O:4]C(C)=O", "numbered_atoms": "1 is the centre, 2 leaves it, and 3 or an atom like it attacks, and parts from 4. Protons on N, O, S and halogens are free to move, so the names are of the starting forms.", "total_charge": 0, "method": {"search": "A learned potential (OrbMol-v2), with a correction for the solvent that we fitted to DFT, searched at random for the complexes, intermediates and saddles, with protons passing directly or by way of the other molecules. It kept only paths on which the named etchant breaks the named bond, though a water may bind the centre too, and which leave the cluster's other bonds whole. So an attack by another of the molecules, on another bond or on a capping group may be faster. Most of that search ran on a quicker network that we taught to copy the potential, which then refined the lowest. A further search sought only a 1,2-shift, in which the oxidant's O binds one end of the bond, and the other end moves on to it as the oxidant splits. All structures are closed shells, so no path by way of radicals, or of the solid's own electrons and holes, was searched.", "structures_and_vibrations": "B3LYP-D4 in PySCF, in a C-PCM continuum of water with SMD's radii (but at least 2 Å for metals), then converged the lowest candidates, followed each saddle downhill to both its ends by relaxations in short steps, and gave the vibrations, by differences of its forces. Its basis is def2-SVP on H to F, and def2-TZVP on heavier atoms without the main groups' f functions, with diffuse functions on N, chalcogens and halogens. Every structure, vibration and energy here is from DFT or beyond. ", "energies": "Final energies are single points by PySCF, in the def2-TZVPD basis with density fitting, in SMD's continuum of water at 25 °C, with SMD18's radii for Br and I and at least 2 Å for each metal. Elements past Kr have def2's scalar-relativistic core potentials, and there is no other relativity, no spin–orbit coupling and no counterpoise correction. The second continuum is C-PCM, with 1.2 times the van der Waals radii (1.32 Å for H, and at least 2.4 Å for metals) and no surface tensions. The values in a vacuum are on the same structures. There most ions with two or more negative charges don't bind their last electrons, which only the basis holds in. CCSD(T) is a composite estimate of its basis limit in a vacuum, with ωB97M-V's solvation energy added: Hartree–Fock in quadruple zeta, MP2's correlation extrapolated from triple and quadruple zeta (both by PySCF), and Psi4's DLPNO-CCSD(T) less its local MP2 in triple zeta, with its normal cut-offs, but for a tight one on pairs and looser ones on triples. The bases are jun-cc-pV(n+d)Z for H, B to F and Al to Cl, cc-pwCVnZ for the d block, and aug-cc-pwCVnZ less its highest diffuse shell for the heavier p block, with core potentials from Cu on. The d block's outer cores and the heavier p block's d shells are correlated, and other cores are frozen. On 14 small reactions of ours, the local approximation was 0.014 eV (0.6% of their mean size) from canonical CCSD(T) on average, and at most 0.04 eV (3%), and bound every complex a little too weakly.", "charges_and_bond_orders": "Charges, Wiberg's bond orders (both in intrinsic atomic orbitals) and frontier levels are ωB97M-V's in SMD. Atoms are numbered by their lines in that point's own structure, and angles are in degrees.", "free_energies": "A free energy adds to each method's energy the zero-point and thermal terms of a rigid rotor and harmonic oscillator, with Grimme's free-rotor entropy for soft modes, at 1 mol/L. Each state is the lowest arrangement that was found for it, with no symmetry number or entropy of conformers, so values are for one bond. Changes of conformer and of hydrogen bonds, the moves of protons away from an intermediate's centre or within the reactants' and products' complexes, and a metal's uptake of water are all taken to be fast.", "barriers_and_rates": "The barrier is the largest rise in free energy along the path, from the separate reactants, their complex, or any intermediate that is reached before that rise's top. B3LYP-D4, with estimated thermal terms, judges which minima off the path are so reached. But where such a minimum seemed deep enough to raise the barrier, and its way in lay within about 30 kJ/mol of that top, ωB97M-V at 25 °C settles it for all methods. Every method's barrier is along the path that is lowest by ωB97M-V, which needn't be its own lowest. Rates are Eyring's, with no tunnelling or recrossing. The continuum is that of pure water at 25 °C at every temperature, which is a rough stand-in for a hot or concentrated bath, and its own entropy is counted in the energy. Bringing molecules together costs a gas's entropy here, so a barrier from the separate reactants probably grows too fast with temperature, by roughly 15 kJ/mol in 100 K, and these rates give no reliable activation energy."}, "known_errors": "These calculations missed their check against measurements, in every method. On 31 measured rates of molecules in water, ωB97M-V's barriers are 13 kJ/mol (17%) off on average, which is over a hundredfold in rate. It orders 49 of 53 clearly different pairs of molecules' rates rightly, but its differences are about as far off as the measured ones are large. Against 19 etch rates of Si, Ge and their compounds, each taken as one site's barrier, it's 27 kJ/mol (30%) off, and orders only 16 of 21 clear pairs rightly, so it doesn't predict selectivities. Its 22 activation energies are 30 kJ/mol (51%) too low on average. No molecule tested an oxidation, fluoride's attack on Si, or any bond of Si or Ge but Si–O, and nothing tested HfO₂, ZrO₂, a low-k film or any III–V compound but AlN. For bonds of Ge, ωB97M-V rightly makes SiGe slower than Si in TMAH, but with a barrier 40 kJ/mol (46%) too high. That of Ge in H₂O₂ is 57 (83%) too high, which wrongly makes it slower than Si there, though it really etches far faster. In our oxidations by peroxides, ωB97M-V is on average 14 kJ/mol (about 12% of the barrier) above CCSD(T) at 100 highest saddles whose O–O is over 1.7 Å, by up to 49, but on average level with it at 292 shorter ones. So a barrier with a long O–O is probably too high, and its choice between two mechanisms with unlike O–O lengths is unreliable. The products' complex is the lowest oxidised form that was found, which may lie further steps beyond the last saddle. In our own tests, three new searches in place of the one, with an earlier and less thorough way of following them up, moved 102 barriers by 4 kJ/mol (6%) on average, 13 of them by over 10, and by at most 26. Converging and vibrating the structures again in a triple-zeta basis on every atom moved 21 smaller cases' barriers by 1.2 kJ/mol (1.4%) on average, and by at most 4. The forces leave out the grid's response. Adding it, on a finer grid, moved 34 structures' free energies by 0.3 kJ/mol on average (0.4% of a typical barrier), and by at most 3.", "separate_reactants": {"about": "The zero of every level is the cluster alone at 1 mol/L, and the etchant together with its waters at 1 mol/L, each in the continuum.", "cluster": {"centre": "Ge2", "centre's_charge": 0.77, "centre's_neighbours": [{"atoms": "Ge2–H4", "group": "H, which leaves", "length_ang": 1.54, "bond_order": 0.94, "charge": -0.1}, {"atoms": "Ge2–F1", "group": "F", "length_ang": 1.819, "bond_order": 0.58, "charge": -0.62, "hydrogen_bonds_accepted": 0, "angle_from_the_leaving_atom": 103}, {"atoms": "Ge2–Ge3", "group": "GeH₃", "length_ang": 2.436, "bond_order": 0.97, "charge": 0.28, "angle_from_the_leaving_atom": 116}, {"atoms": "Ge2–H5", "group": "H", "length_ang": 1.54, "bond_order": 0.94, "charge": -0.1, "angle_from_the_leaving_atom": 111}], "highest_filled_eV": -9.987, "lowest_empty_eV": 1.102}, "etchant_with_its_waters": {"molecules": "C₂H₄O₃ + 3 H₂O", "highest_filled_eV": -11.032}}, "mechanism": "oxidation in several steps", "lowest_path_found": [{"point": "the reactants' complex", "molecules": "C₂H₄O₃ + Ge₂H₅F + 3 H₂O", "free_energy_at_25_C_kJ_per_mol": {"ωB97M-V": 23.0, "PBE0-D3(BJ)": 21.5, "r²SCAN-D4": 23.0, "LC-ωPBE-D3(BJ)": 22.6, "ωB97M-V in C-PCM": 36.2}, "energy_without_thermal_terms_by_ωB97M-V_kJ_per_mol": -32.6, "centre": "Ge2", "centre's_charge": 0.75, "centre's_neighbours": [{"atoms": "Ge2–H4", "group": "H, which leaves", "length_ang": 1.539, "bond_order": 0.94, "charge": -0.08}, {"atoms": "Ge2–F1", "group": "F", "length_ang": 1.834, "bond_order": 0.56, "charge": -0.58, "hydrogen_bonds_accepted": 1, "angle_from_the_leaving_atom": 101}, {"atoms": "Ge2–Ge3", "group": "GeH₃", "length_ang": 2.436, "bond_order": 0.97, "charge": 0.27, "angle_from_the_leaving_atom": 116}, {"atoms": "Ge2–H13", "group": "H", "length_ang": 1.536, "bond_order": 0.94, "charge": -0.09, "angle_from_the_leaving_atom": 112}]}, {"point": "held point 1", "what": "No lower saddle was found for this part, in which Ge2–O10 forms. In its place this is the structure relaxed with Ge2–O10 held apart, from which DFT falls to the bonded side when it's let go.", "force_left_on_that_bond_eV_per_ang": 0.07, "free_energy_at_25_C_kJ_per_mol": {"ωB97M-V": 29.6, "PBE0-D3(BJ)": 32.4, "r²SCAN-D4": 30.5, "LC-ωPBE-D3(BJ)": 29.5, "ωB97M-V in C-PCM": 40.7}, "energy_without_thermal_terms_by_ωB97M-V_kJ_per_mol": -22.3, "centre": "Ge2", "centre's_charge": 0.73, "centre's_neighbours": [{"atoms": "Ge2–H4", "group": "H, which leaves", "length_ang": 1.535, "bond_order": 0.94, "charge": -0.09}, {"atoms": "Ge2–F1", "group": "F", "length_ang": 1.841, "bond_order": 0.55, "charge": -0.59, "hydrogen_bonds_accepted": 1, "angle_from_the_leaving_atom": 101}, {"atoms": "Ge2–Ge3", "group": "GeH₃", "length_ang": 2.437, "bond_order": 0.97, "charge": 0.27, "angle_from_the_leaving_atom": 119}, {"atoms": "Ge2–O10", "group": "OH₂", "length_ang": 3.458, "bond_order": 0, "charge": -0.83, "hydrogen_bonds_accepted": 0, "angle_from_the_leaving_atom": 66}, {"atoms": "Ge2–H13", "group": "H", "length_ang": 1.539, "bond_order": 0.95, "charge": -0.08, "angle_from_the_leaving_atom": 112}]}, {"point": "intermediate 1", "what": "an adduct", "molecules": "C₂H₄O₃ + Ge₂H₇OF + 2 H₂O", "free_energy_at_25_C_kJ_per_mol": {"ωB97M-V": 23.3, "PBE0-D3(BJ)": 27.7, "r²SCAN-D4": 23.1, "LC-ωPBE-D3(BJ)": 25.2, "ωB97M-V in C-PCM": 25.2}, "energy_without_thermal_terms_by_ωB97M-V_kJ_per_mol": -34.7, "centre": "Ge2", "centre's_charge": 0.71, "centre's_neighbours": [{"atoms": "Ge2–H4", "group": "H, which leaves", "length_ang": 1.53, "bond_order": 0.94, "charge": -0.09}, {"atoms": "Ge2–F1", "group": "F", "length_ang": 1.904, "bond_order": 0.46, "charge": -0.63, "hydrogen_bonds_accepted": 1, "angle_from_the_leaving_atom": 96}, {"atoms": "Ge2–Ge3", "group": "GeH₃", "length_ang": 2.435, "bond_order": 0.97, "charge": 0.26, "angle_from_the_leaving_atom": 122}, {"atoms": "Ge2–O10", "group": "OH₂", "length_ang": 2.435, "bond_order": 0.2, "charge": -0.74, "hydrogen_bonds_accepted": 0, "angle_from_the_leaving_atom": 81}, {"atoms": "Ge2–H13", "group": "H", "length_ang": 1.534, "bond_order": 0.94, "charge": -0.09, "angle_from_the_leaving_atom": 116}]}, {"point": "saddle 1", "what": "Between the two ends of its descents, Ge2–O5 forms, H4–O6 forms, Ge2–H4 breaks and O5–O6 breaks.", "unstable_mode_per_cm": "783i", "that_mode_mostly_changes": ["Ge2–H4", "O5–O6", "Ge2–O5"], "free_energy_at_25_C_kJ_per_mol": {"ωB97M-V": 133.4, "PBE0-D3(BJ)": 105.5, "r²SCAN-D4": 65.9, "LC-ωPBE-D3(BJ)": 156.2, "ωB97M-V in C-PCM": 135.5}, "energy_without_thermal_terms_by_ωB97M-V_kJ_per_mol": 84.7, "centre": "Ge2", "centre's_charge": 0.77, "centre's_neighbours": [{"atoms": "Ge2–H4", "group": "H, which leaves", "length_ang": 1.63, "bond_order": 0.65, "charge": -0.0}, {"atoms": "Ge2–F1", "group": "F", "length_ang": 1.897, "bond_order": 0.46, "charge": -0.62, "hydrogen_bonds_accepted": 1, "angle_from_the_leaving_atom": 94}, {"atoms": "Ge2–Ge3", "group": "GeH₃", "length_ang": 2.438, "bond_order": 0.95, "charge": 0.3, "angle_from_the_leaving_atom": 115}, {"atoms": "Ge2–O5", "group": "OH(O)", "length_ang": 3.01, "bond_order": 0.1, "charge": -0.43, "hydrogen_bonds_accepted": 0, "angle_from_the_leaving_atom": 5}, {"atoms": "Ge2–O12", "group": "OH₂", "length_ang": 2.341, "bond_order": 0.24, "charge": -0.74, "hydrogen_bonds_accepted": 0, "angle_from_the_leaving_atom": 80}, {"atoms": "Ge2–H13", "group": "H", "length_ang": 1.534, "bond_order": 0.93, "charge": -0.08, "angle_from_the_leaving_atom": 114}], "other_changing_bonds": [{"atoms": "O5–O6", "length_ang": 1.738, "bond_order": 0.63}]}, {"point": "the products' complex", "molecules": "Ge₂H₅OF + C₂H₄O₂ + 3 H₂O", "free_energy_at_25_C_kJ_per_mol": {"ωB97M-V": -360.2, "PBE0-D3(BJ)": -358.2, "r²SCAN-D4": -354.8, "LC-ωPBE-D3(BJ)": -362.2, "ωB97M-V in C-PCM": -351.4}, "energy_without_thermal_terms_by_ωB97M-V_kJ_per_mol": -423.5, "centre": "Ge2", "centre's_charge": 1.08, "centre's_neighbours": [{"atoms": "Ge2–H4", "group": "H(O), which leaves", "length_ang": 2.408, "bond_order": 0, "charge": 0.38}, {"atoms": "Ge2–F1", "group": "F", "length_ang": 1.824, "bond_order": 0.56, "charge": -0.59, "hydrogen_bonds_accepted": 1}, {"atoms": "Ge2–Ge3", "group": "GeH₃", "length_ang": 2.439, "bond_order": 0.95, "charge": 0.3}, {"atoms": "Ge2–O5", "group": "OH", "length_ang": 1.799, "bond_order": 0.78, "charge": -0.83, "hydrogen_bonds_accepted": 1}, {"atoms": "Ge2–H13", "group": "H", "length_ang": 1.537, "bond_order": 0.91, "charge": -0.09}]}], "barrier": {"at_25_C_kJ_per_mol": {"ωB97M-V": 133.4, "PBE0-D3(BJ)": 105.5, "r²SCAN-D4": 65.9, "LC-ωPBE-D3(BJ)": 156.2, "ωB97M-V in C-PCM": 135.5}, "range_over_the_methods_kJ_per_mol": 90.3, "that_range_as_percent_of_ωB97M-V's_barrier": 68, "by_ωB97M-V_it_runs": "from the separate reactants to saddle 1", "its_parts_by_ωB97M-V_kJ_per_mol": {"energy_in_a_vacuum": 75.9, "the_continuum": 8.8, "zero_point_energy": -1.9, "thermal_enthalpy": 2.4, "minus_T_times_entropy": 48.2}, "the_same_rise_by_the_structures'_B3LYP-D4_kJ_per_mol": 91.2}, "rates": [{"celsius": 25, "barrier_by_ωB97M-V_kJ_per_mol": 133.4, "log10_of_the_rate_per_second_with_1_mol_per_L_of_etchant": {"ωB97M-V": -10.6, "PBE0-D3(BJ)": -5.7, "r²SCAN-D4": 1.2, "LC-ωPBE-D3(BJ)": -14.6, "ωB97M-V in C-PCM": -11.0}, "log10_of_the_dilute_rate_constant_from_the_separate_reactants_by_ωB97M-V_L_per_mol_s": -10.6}, {"celsius": 80, "barrier_by_ωB97M-V_kJ_per_mol": 142.8, "log10_of_the_rate_per_second_with_1_mol_per_L_of_etchant": {"ωB97M-V": -8.3, "PBE0-D3(BJ)": -4.1, "r²SCAN-D4": 1.7, "LC-ωPBE-D3(BJ)": -11.6, "ωB97M-V in C-PCM": -8.6}}], "another_path": {"mechanism": "oxidation in one step", "points": ["the reactants' complex", {"point": "saddle 2", "what": "Between the two ends of its descents, Ge2–O5 forms, H4–O5 forms, Ge2–H4 breaks, O5–O6 breaks, H17 moves from O5 to O11 and H24 moves from O11 to O6.", "unstable_mode_per_cm": "822i", "that_mode_mostly_changes": ["H4–O5", "Ge2–H4"], "free_energy_at_25_C_kJ_per_mol": {"ωB97M-V": 139.4, "PBE0-D3(BJ)": 105.9, "r²SCAN-D4": 70.0, "LC-ωPBE-D3(BJ)": 161.6, "ωB97M-V in C-PCM": 151.6}, "energy_without_thermal_terms_by_ωB97M-V_kJ_per_mol": 91.1, "centre": "Ge2", "centre's_charge": 0.81, "centre's_neighbours": [{"atoms": "Ge2–H4", "group": "H, which leaves", "length_ang": 1.645, "bond_order": 0.63, "charge": 0.02}, {"atoms": "Ge2–F1", "group": "F", "length_ang": 1.821, "bond_order": 0.58, "charge": -0.58, "hydrogen_bonds_accepted": 1, "angle_from_the_leaving_atom": 99}, {"atoms": "Ge2–Ge3", "group": "GeH₃", "length_ang": 2.446, "bond_order": 0.94, "charge": 0.31, "angle_from_the_leaving_atom": 115}, {"atoms": "Ge2–O5", "group": "OH(O)", "length_ang": 2.969, "bond_order": 0.12, "charge": -0.44, "hydrogen_bonds_accepted": 0, "angle_from_the_leaving_atom": 7}, {"atoms": "Ge2–H13", "group": "H", "length_ang": 1.541, "bond_order": 0.93, "charge": -0.06, "angle_from_the_leaving_atom": 107}], "other_changing_bonds": [{"atoms": "H4–O5", "length_ang": 1.352, "bond_order": 0.29}, {"atoms": "O5–O6", "length_ang": 1.752, "bond_order": 0.6}, {"atoms": "O5–H17", "length_ang": 1.022, "bond_order": 0.67}]}, "the products' complex"], "barrier_at_25_C_kJ_per_mol": {"ωB97M-V": 139.4, "PBE0-D3(BJ)": 105.9, "r²SCAN-D4": 70.0, "LC-ωPBE-D3(BJ)": 161.6, "ωB97M-V in C-PCM": 151.6}}, "other_minima": [{"point": "intermediate 2", "what": "an adduct", "molecules": "Ge₂C₂H₈O₃F⁻ + H₃O⁺ + 2 H₂O", "free_energy_at_25_C_kJ_per_mol": {"ωB97M-V": 66.1, "PBE0-D3(BJ)": 61.4, "r²SCAN-D4": 51.4, "LC-ωPBE-D3(BJ)": 64.6}, "energy_without_thermal_terms_by_ωB97M-V_kJ_per_mol": 10.2, "centre": "Ge2", "centre's_charge": 0.73, "centre's_neighbours": [{"atoms": "Ge2–H4", "group": "H, which leaves", "length_ang": 1.538, "bond_order": 0.92, "charge": -0.11}, {"atoms": "Ge2–F1", "group": "F", "length_ang": 1.918, "bond_order": 0.43, "charge": -0.69, "hydrogen_bonds_accepted": 0, "angle_from_the_leaving_atom": 94}, {"atoms": "Ge2–Ge3", "group": "GeH₃", "length_ang": 2.434, "bond_order": 0.97, "charge": 0.25, "angle_from_the_leaving_atom": 120}, {"atoms": "Ge2–O5", "group": "O(O)", "length_ang": 2.218, "bond_order": 0.29, "charge": -0.48, "hydrogen_bonds_accepted": 2, "angle_from_the_leaving_atom": 80}, {"atoms": "Ge2–H13", "group": "H", "length_ang": 1.536, "bond_order": 0.93, "charge": -0.11, "angle_from_the_leaving_atom": 118}]}], "ways_into_side_wells": [{"from": "the reactants' complex", "to": "intermediate 2", "point": "saddle 3", "what": "Between the two ends of its descents, Ge2–O5 forms, H21 moves from O12 to O10 and H26 moves from O5 to O12.", "unstable_mode_per_cm": "201i", "that_mode_mostly_changes": ["O12–H21", "O10–H21"], "free_energy_at_25_C_kJ_per_mol": {"PBE0-D3(BJ)": 62.2, "r²SCAN-D4": 53.2, "LC-ωPBE-D3(BJ)": 65.9, "ωB97M-V in C-PCM": 75.8}, "energy_without_thermal_terms_by_ωB97M-V_kJ_per_mol": 11.8, "centre": "Ge2", "centre's_charge": 0.74, "centre's_neighbours": [{"atoms": "Ge2–H4", "group": "H, which leaves", "length_ang": 1.54, "bond_order": 0.92, "charge": -0.11}, {"atoms": "Ge2–F1", "group": "F", "length_ang": 1.926, "bond_order": 0.42, "charge": -0.7, "hydrogen_bonds_accepted": 0, "angle_from_the_leaving_atom": 93}, {"atoms": "Ge2–Ge3", "group": "GeH₃", "length_ang": 2.436, "bond_order": 0.96, "charge": 0.24, "angle_from_the_leaving_atom": 120}, {"atoms": "Ge2–O5", "group": "O(O)", "length_ang": 2.17, "bond_order": 0.32, "charge": -0.5, "hydrogen_bonds_accepted": 1, "angle_from_the_leaving_atom": 81}, {"atoms": "Ge2–H13", "group": "H", "length_ang": 1.538, "bond_order": 0.93, "charge": -0.12, "angle_from_the_leaving_atom": 119}], "other_changing_bonds": [{"atoms": "O5–H26", "length_ang": 1.563, "bond_order": 0.17}, {"atoms": "O10–H21", "length_ang": 1.135, "bond_order": 0.49}, {"atoms": "O12–H21", "length_ang": 1.299, "bond_order": 0.34}, {"atoms": "O12–H26", "length_ang": 1.022, "bond_order": 0.67}]}], "net_reaction": {"about": "That bond's reaction with the neutral reagent, between separate molecules in the continuum with no explicit water, each at 1 mol/L but for water, which is pure. The path's own products may differ from these, as by taking up water. Against eight measured equilibria, ωB97M-V's net reactions are 28 kJ/mol (109%) too favourable for the four in which HF replaces a borate's OH, and 6 (47%) off on average for the rest.", "smiles": "CC(=O)OO + [F][GeH2][GeH3] >> CC(=O)O + [OH][GeH]([F])[GeH3]", "free_energy_at_25_C_kJ_per_mol": {"ωB97M-V": -379.2, "PBE0-D3(BJ)": -372.1, "r²SCAN-D4": -367.6, "LC-ωPBE-D3(BJ)": -380.7, "CCSD(T)": -386.6, "ωB97M-V in C-PCM": -370.3}, "energy_without_thermal_terms_by_ωB97M-V_kJ_per_mol": -389.6}, "other_saddles_or_held_points": {"about": "These are the structures' own B3LYP-D4 energies, with no thermal terms, above the reactants' complex. None is on the paths above.", "list": [{"between": ["the reactants' complex", "the products' complex"], "is_a_saddle": true, "energy_kJ_per_mol": 100.4, "changing_bonds_ang": ["Ge–H 1.63", "Ge–O 2.06", "H–O 1.60", "O–O 1.75", "O–H 1.49", "O–H 1.05"]}]}, "starts_in_the_search": 9929, "doubts": ["Some of these results are doubtful; see the notes after them."], "series": ["Ge(GeH₃)–H, with H or F on the centre, in which what changes is the number of F groups on the centre", "GeH(GeH₃)F–H with each etchant"], "structures_ang": {"the separate cluster": ["F -2.134 0.991 0.185", "Ge -0.422 1.012 -0.432", "Ge 0.600 -1.042 0.387", "H 0.129 2.326 0.151", "H -0.617 1.112 -1.956", "H 2.052 -1.108 -0.118", "H -0.192 -2.250 -0.141", "H 0.583 -1.040 1.926"], "the reactants' complex": ["F 2.275 1.885 1.177", "Ge 2.713 1.250 -0.488", "Ge 2.139 -1.116 -0.444", "H 4.216 1.575 -0.553", "O -1.900 1.526 0.358", "O -1.100 1.390 -0.819", "C -1.367 0.269 -1.521", "C -0.587 0.253 -2.800", "O -2.156 -0.582 -1.160", "O -2.802 -1.584 1.378", "O -0.163 1.191 2.243", "O -0.365 -1.502 2.650", "H 1.893 2.168 -1.407", "H 2.515 -1.729 -1.805", "H 0.638 -1.296 -0.183", "H 2.949 -1.792 0.676", "H -1.202 1.399 1.096", "H -0.250 -0.773 -2.996", "H -1.265 0.561 -3.613", "H 0.267 0.941 -2.765", "H -2.633 -1.119 0.530", "H -3.417 -1.009 1.858", "H -0.145 0.216 2.418", "H 0.728 1.421 1.910", "H -1.242 -1.592 2.198", "H 0.261 -1.952 2.063"], "held point 1": ["F -0.009 -2.483 2.771", "Ge -0.365 -2.440 0.966", "Ge 1.593 -1.327 0.035", "H -1.715 -1.711 0.944", "O -1.564 0.912 -0.464", "O -0.570 1.847 -0.898", "C 0.017 1.473 -2.047", "C 1.071 2.459 -2.450", "O -0.277 0.462 -2.656", "O -1.662 -1.947 -2.201", "O -1.460 1.246 2.116", "O 0.658 0.121 3.420", "H -0.514 -3.937 0.643", "H 1.487 0.193 0.214", "H 1.728 -1.684 -1.453", "H 2.819 -1.853 0.806", "H -1.501 1.047 0.540", "H 0.920 2.723 -3.507", "H 1.057 3.359 -1.825", "H 2.049 1.961 -2.357", "H -1.240 -1.064 -2.241", "H -2.357 -1.853 -1.533", "H -1.479 2.184 2.362", "H -0.665 0.868 2.574", "H 0.494 -0.838 3.305", "H 1.485 0.286 2.940"], "intermediate 1": ["F -0.179 -2.604 2.579", "Ge -0.637 -2.279 0.759", "Ge 1.473 -1.276 0.074", "H -1.871 -1.428 1.064", "O -1.599 1.068 -0.356", "O -0.646 1.971 -0.926", "C -0.134 1.514 -2.081", "C 0.856 2.485 -2.648", "O -0.449 0.452 -2.584", "O -1.434 -1.905 -1.511", "O -1.150 1.418 2.189", "O 0.608 -0.195 3.511", "H -0.917 -3.740 0.384", "H 1.815 -1.700 -1.365", "H 2.580 -1.776 1.025", "H 1.408 0.257 0.153", "H -1.391 1.190 0.630", "H 0.551 2.734 -3.675", "H 0.935 3.396 -2.044", "H 1.834 1.980 -2.695", "H -1.023 -2.532 -2.127", "H -1.158 -1.016 -1.834", "H -0.888 2.330 2.385", "H -0.476 0.847 2.643", "H 0.371 -1.114 3.250", "H 1.519 -0.078 3.200"], "saddle 1": ["F -0.028 2.640 2.186", "Ge 1.251 1.893 1.000", "Ge 2.733 0.814 2.607", "H 0.178 0.908 0.269", "O -0.918 0.172 -0.180", "O -2.259 -0.767 -0.763", "C -1.863 -1.623 -1.663", "C -3.008 -2.428 -2.241", "O -0.700 -1.784 -2.034", "O -2.376 1.420 1.669", "O 1.768 -1.564 -0.849", "O 2.618 0.949 -0.649", "H 1.534 3.194 0.240", "H 2.138 0.976 4.015", "H 2.847 -0.673 2.237", "H 4.114 1.487 2.524", "H -1.534 0.624 0.482", "H -3.056 -2.222 -3.321", "H -3.971 -2.186 -1.774", "H -2.780 -3.496 -2.103", "H -1.630 1.984 1.971", "H -3.033 2.035 1.307", "H 2.298 -2.157 -1.402", "H 0.863 -1.587 -1.241", "H 2.475 1.390 -1.501", "H 2.339 -0.001 -0.787"], "the products' complex": ["F 2.816 -0.131 0.493", "Ge 1.741 -1.595 0.661", "Ge 0.632 -1.450 2.829", "H 0.881 -1.189 -1.551", "O 0.518 -1.313 -0.627", "O -1.193 1.191 0.994", "C -2.107 0.460 0.614", "C -3.544 0.674 0.992", "O -1.911 -0.596 -0.150", "O 1.113 1.884 -2.862", "O 1.377 -0.813 -3.102", "O 1.187 2.063 -0.141", "H 2.694 -2.718 0.222", "H 0.786 -0.007 3.327", "H 1.315 -2.436 3.787", "H -0.844 -1.815 2.624", "H -0.926 -0.782 -0.332", "H -3.861 -0.147 1.655", "H -3.670 1.633 1.509", "H -4.180 0.636 0.095", "H 0.248 2.195 -3.169", "H 1.092 1.988 -1.874", "H 2.319 -1.001 -3.232", "H 1.310 0.178 -3.082", "H 1.855 1.388 0.087", "H 0.352 1.703 0.233"], "saddle 2": ["F -2.300 -0.038 2.126", "Ge -2.706 -0.843 0.545", "Ge -3.629 0.892 -0.912", "H -1.209 -1.376 0.121", "O 0.102 -1.457 -0.198", "O 1.790 -1.707 -0.596", "C 2.583 -1.297 0.356", "C 4.034 -1.635 0.078", "O 2.234 -0.718 1.384", "O 0.271 1.128 2.051", "O -0.056 0.519 -1.912", "O 0.142 2.623 -0.224", "H -3.522 -2.070 0.999", "H -2.778 2.153 -0.719", "H -3.555 0.373 -2.354", "H -5.084 1.128 -0.478", "H 0.038 -0.699 -0.880", "H 4.650 -0.752 0.301", "H 4.324 -2.445 0.768", "H 4.198 -1.966 -0.955", "H 0.876 0.399 1.786", "H -0.604 0.709 2.154", "H 0.034 1.336 -1.350", "H 0.712 0.525 -2.502", "H -0.706 3.092 -0.225", "H 0.160 2.127 0.636"], "intermediate 2": ["F -2.966 3.133 -0.772", "Ge -1.699 1.751 -0.371", "Ge -1.219 1.244 -2.703", "H -0.778 2.689 0.427", "O -0.161 0.300 0.298", "O -0.546 -1.049 0.004", "C -1.131 -1.690 1.031", "C -1.532 -3.082 0.632", "O -1.306 -1.194 2.127", "O 3.503 0.385 0.883", "O 2.056 0.594 -1.124", "O 1.508 0.443 2.386", "H -2.713 0.896 0.403", "H -0.210 2.268 -3.264", "H -2.513 1.348 -3.539", "H -0.629 -0.167 -2.887", "H 0.797 0.355 1.686", "H -1.086 -3.792 1.344", "H -2.627 -3.161 0.714", "H -1.219 -3.327 -0.390", "H 2.975 0.473 -0.041", "H 4.053 1.180 1.001", "H 1.172 0.471 -0.659", "H 2.132 -0.141 -1.753", "H 1.409 -0.333 2.960", "H 2.729 0.405 1.605"], "saddle 3": ["F -1.942 3.891 -1.194", "Ge -0.809 2.356 -0.928", "Ge -1.440 2.023 1.401", "H 0.469 3.143 -1.275", "O 0.632 0.738 -0.812", "O -0.045 -0.523 -0.656", "C 0.038 -1.347 -1.706", "C 0.685 -0.870 -2.962", "O -0.440 -2.466 -1.538", "O 0.502 -1.170 2.576", "O -0.340 -3.153 1.167", "O 1.956 0.360 1.363", "H -1.502 1.546 -2.035", "H -0.261 2.378 2.331", "H -2.639 2.919 1.780", "H -1.832 0.557 1.676", "H -0.424 -2.945 0.207", "H 0.202 0.055 -3.307", "H 0.612 -1.654 -3.724", "H 1.741 -0.630 -2.763", "H 1.175 -0.454 2.007", "H -0.301 -0.678 2.823", "H 0.252 -3.920 1.216", "H 0.195 -1.948 1.982", "H 2.040 1.181 1.875", "H 1.476 0.610 0.497"]}, "notes_on_the_results": {"doubts": ["The structures' own method gives a barrier 42 kJ/mol lower, so ωB97M-V's own saddle may lie elsewhere."]}, "run_times": ["search by a learned potential (OrbMol-v2) plus a model of solvation, 2 runs (26 atoms): 322 to 500 s each on 32 vCPUs (AMD EPYC, Intel Xeon).", "convergence of saddles, with the descents to their ends, by B3LYP-D4 in C-PCM water, in PySCF, 11 runs (26 atoms): 84 to 1,753 s each on 8 vCPUs (AMD EPYC, Intel Xeon).", "relaxation of the lowest candidates by B3LYP-D4 in C-PCM water, in PySCF, 5 runs (26 atoms): 80 to 669 s each on 8 vCPUs (AMD EPYC, Intel Xeon).", "vibrations by B3LYP-D4 in C-PCM water, in PySCF, 9 runs (18 to 26 atoms): 214 to 1,309 s each on 16 vCPUs (AMD EPYC, Intel Xeon).", "def2-TZVPD single points in PySCF, in four functionals in SMD water, and in ωB97M-V also in C-PCM and a vacuum, 16 runs (8 to 26 atoms): 44 to 1,405 s each on 4 vCPUs (AMD EPYC, Intel Xeon).", "search by a learned potential (OrbMol-v2) plus a model of solvation, 4 runs (8 to 9 atoms): 22 to 279 s each on 4 vCPUs (AMD EPYC).", "relaxation of the lowest candidates by B3LYP-D4 in C-PCM water, in PySCF, 5 runs (8 to 18 atoms): 30 to 246 s each on 4 vCPUs (AMD EPYC).", "vibrations by B3LYP-D4 in C-PCM water, in PySCF, 4 runs (8 to 9 atoms): 50 to 172 s each on 4 vCPUs (AMD EPYC).", "search by a learned potential (OrbMol-v2) plus a model of solvation, 2 runs (18 atoms): 284 to 634 s each on 16 vCPUs (AMD EPYC)."]}